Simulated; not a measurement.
{"formula": "Na3In3RuO8", "space_group": "R-3m", "property": "magnetic ground state among collinear orders", "method": {"name": "r²SCAN", "program": "dft", "known_error": "On insulators without a U in our tests, it told rightly whether a magnet has a net moment or is an antiferromagnet in 124 of 135, missed measured ordered moments by 0.4 μB on average, and gave an order to 9 of 22 that really have none. Its competing phases and elements may have used any of our builds. Put on one zero, their energies agreed within 0.13 meV per atom in nine of ten, but about one magnetic run in fifty ended in another state."}, "notes": ["The moments are spins alone, and a site's is that within a sphere whose radius is about 0.4 of its atom's shortest bond. That holds only a third to three quarters of a 4d or 5d ion's spin.", "A label such as O2 counts that element's sites, in the structure's order."], "caution": "Some of these results are doubtful; see the notes after them.", "structure": {"cell": {"a": 6.415, "c": 16.302}, "sites": [["Na", "9d", 0.5, 0, 0.5], ["In", "9e", 0.5, 0, 0], ["Ru", "3a", 0, 0, 0], ["O", "6c", 0, 0, 0.2628], ["O", "18h", 0.1542, 0.8458, 0.0664]], "relaxed_in": "r²SCAN", "starting_structure": "a calculated one from the Alexandria database"}, "values": {"magnetic_order": "antiferromagnetic", "kind_of_order_is_decided_in_this_method": true, "net_moment_μB_per_formula_unit": 0.0, "site_moments_μB": {"Ru": [1.19, -1.19], "O2": [0.09, -0.09, 0.0]}, "list_of_orders_from_another_structure_or_filling": [{"order": "spins opposed in 2/3 of the Ru–Ru pairs at 6.41 Å and 1/3 at 6.58 Å", "energy_meV_per_magnetic_atom": -25}, {"order": "the ground state's order (spins opposed in 2/3 of the Ru–Ru pairs at 6.41 Å and 2/3 at 6.58 Å)", "energy_meV_per_magnetic_atom": -24}, {"order": "parallel spins", "energy_meV_per_magnetic_atom": 0}, {"order": "spins opposed in none of the Ru–Ru pairs at 6.41 Å and all at 6.58 Å", "energy_meV_per_magnetic_atom": 0.6}]}, "ground_state": {"method": "r²SCAN", "program": "dft", "energy_above_hull_meV_per_atom": 34}, "notes_on_the_results": {"notes": ["By their coarse meshes of k-points, the list's energies can be several meV off.", "Spins are opposed in 2/3 of the Ru–Ru pairs at 6.42 Å and in 2/3 at 6.58 Å. The spins form alternating (012) layers, 4.6 Å apart. With its spins parallel, the net moment is 2.00 μB per formula unit, which counts the spin outside the spheres too.", "This is the lowest state found from seven collinear starts. The list's distances and energies, per Ru, are from rougher runs with fewer k-points, on the structure to which parallel spins first relaxed. With the two compared states relaxed and with the full k-points, this state lies 1.6 meV per Ru below parallel spins. The order that is lowest in the list has no final run to set against this one, so the pattern of the opposed spins is in doubt. The list leaves out the state without moments, which lies at +736. In the list, the states at 0 and +0.6 are metals.", "Parallel spins gain 75 meV per Ru on leaving the crystal's symmetry, under which the electrons share a degenerate level's orbitals equally. That comes from filling some of those orbitals rather than others, together with the distortion, and mostly from the filling if the atoms hardly move. The comparison of the orders allows for it.", "In its magnetic order, a distortion strains the crystal by up to 0.6% and shifts atoms by up to 0.05 Å, which is averaged out in the structure that is given. Before that averaging, Ru has 6 O (2 at 1.98 and 4 at 2.05 Å).", "The list is from before parallel spins gained 75 meV per Ru, so its differences hold much of that gain, and aren't couplings of the spins.", "Without a U, the gap in r²SCAN of a compound with moments on an open d shell can be several times too narrow.", "The ground state leaves out spin–orbit coupling, which is strong on Ru, and can change or remove the moments, and with them the order and any gap."]}}